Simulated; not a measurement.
{"formula": "Sc4Rh2CuAg", "space_group": "R-3m", "property": "plasma frequency and Fermi velocity", "method": {"name": "r²SCAN", "program": "The DFT code and BoltzTraP2 26.3.1", "known_error": "In our tests on 28 metals, its plasma frequencies missed the measured ones by 13% in the median and were mostly too high, most of all in the magnets Fe and FeSn, at 1.7 and 2.6 times the measured."}, "notes": ["BoltzTraP2 interpolated the bands from 1030 irreducible k-points. The sums over the Fermi surface are at 300 K, without spin–orbit coupling. The plasma frequency is Drude's, unscreened. All electrons are taken to have one mean free path λ, which isn't calculated. Correlations that make electrons heavier are left out."], "values": {"plasma_frequency_eV": 5.31, "rms_fermi_velocity_1e5_m_per_s": 5.54, "resistivity_times_mean_free_path_1e-16_ohm_m2": 10.1, "lowest_plasma_frequency_eV": 5.29, "highest_plasma_frequency_eV": 5.32, "resistivity_times_mean_free_path_along_best_axis_1e-16_ohm_m2": 10.0, "resistivity_times_mean_free_path_along_worst_axis_1e-16_ohm_m2": 10.2}, "structure": {"cell": {"a": 4.617, "c": 22.693}, "sites": [["Sc", "6c", 0, 0, 0.1218], ["Sc", "6c", 0, 0, 0.3723], ["Rh", "6c", 0, 0, 0.2502], ["Cu", "3a", 0, 0, 0], ["Ag", "3b", 0, 0, 0.5]], "relaxed_in": "r²SCAN", "starting_structure": "a calculated one from the Alexandria database"}, "ground_state": {"method": "r²SCAN", "program": "dft", "energy_above_hull_meV_per_atom": 32, "magnetic_order": "none"}, "notes_on_the_results": {"notes": ["The plasma frequency is 5.32 eV in the ab plane and 5.29 along c, with a root mean square of 5.31. On their own k-mesh, these sums have 0.61 states per eV and atom at the Fermi level.", "The resistivity times λ is 10.0 × 10⁻¹⁶ Ω m² in the ab plane and 10.2 along c, with a harmonic mean of 10.1."]}, "run_times": {"this_property": ["r²SCAN single point with band energies, 2 runs (8 atoms, 392 k-points): 18 s (bands at 58 k-points) and 24 s (bands at 144 k-points) on 4 vCPUs (AMD EPYC).", "r²SCAN single point with band energies, 5 runs (8 atoms, 392 k-points): from 11 s (bands at 396 k-points) to 21 s (bands at 1,030 k-points) on 16 vCPUs (AMD EPYC), summing to 76 s.", "BoltzTraP2, band interpolation and Boltzmann transport, 4 runs (8 atoms, 4 bands): from 6 s (58 irreducible k-points) to 12 s (1,030 irreducible k-points) on 4 vCPUs (AMD EPYC), summing to 31 s.", "Together these used 25 vCPU-minutes."]}}